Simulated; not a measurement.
{"formula": "KCuMnCl6", "space_group": "C2", "property": "band gap", "method": {"name": "HSE06, without phonons or spin–orbit coupling", "program": "dft", "known_error": "In our tests on 44 magnetic insulators of 3d metals, HSE06 missed the measured gap, mostly an edge of absorption, by 0.7 eV on average, and was usually too wide."}, "notes": ["The least direct gap is taken within one spin.", "HSE06's band edges were sought on its k-mesh, at points where the ground state's bands lie at or near their edges, and where its own levels pointed to a narrower gap. So a place that symmetry doesn't fix is usually taken from those bands, and is only rough.", "Coordinates of k are in the reciprocal axes of the conventional cell.", "The remaining notes are on the crystal's structure and ground state.", "r²SCAN binds monovalent Cu in halides too weakly against divalent Cu and the metal, by 0.3 to 0.5 eV for each Cu atom in our tests against measurement. So it makes the real CuCl, CuBr and CuI unstable, and halides with less Cu too stable.", "r²SCAN+U+rVV10 can choose the wrong magnetic order, or give one to a crystal that really has none."], "caution": "The crystal's structure or ground state is in some doubt; see the notes after the results.", "values": {"band_gap_eV": 2.1, "gap_type": "indirect", "valence_top_at": "near k = (0.17, 0, 0.33)", "conduction_bottom_at": "zone-boundary point k = (0, 1, 0.5)", "least_direct_gap_eV": 2.18, "least_direct_gap_at": "near k = (0, 0.67, 0.5)", "sizes_of_the_largest_moments_within_atomic_spheres_μB": {"Mn": 3.72, "Cu": 0.67, "Cl": 0.11}}, "structure": {"cell": {"a": 6.77, "b": 10.241, "c": 6.741, "beta": 96.43}, "sites": [["K", "2a", 0, 0, 0], ["Cu", "2b", 0, 0.6879, 0.5], ["Mn", "2b", 0, 0.3459, 0.5], ["Cl", "4c", 0.1166, 0.5181, 0.7092], ["Cl", "4c", 0.1624, 0.2002, 0.7141], ["Cl", "4c", 0.1807, 0.8344, 0.6924]], "relaxed_in": "r²SCAN+U+rVV10 (U = 1.7 eV on Mn)", "starting_structure": "a calculated one from the Alexandria database"}, "ground_state": {"method": "r²SCAN+U+rVV10", "program": "dft", "energy_above_hull_meV_per_atom": 45, "band_gap_eV": 0.86, "magnetic_order": "ferromagnetic", "kind_of_order_is_decided_in_this_method": false}, "notes_on_the_results": {"notes": ["Both edges belong to the majority spin.", "The remaining notes are on the crystal's structure and ground state.", "The magnetic order is undecided, since the lowest states are too close to rank with confidence.", "The gap depends on the order: in r²SCAN+U+rVV10 and on the same k-points, another state, with opposed spins and no net moment, has a gap that is 0.06 eV wider."]}, "run_times": {"this_property": ["HSE06 single point with band energies (9 atoms, 30 k-points, bands at 8 k-points, spin-polarised): 45 s on 16 vCPUs (Intel Xeon)."]}}